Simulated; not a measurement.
{"title": "On β-ZrF₄(100), one Zr atom takes 3 CF₃COO in exchange for the surface's halide", "sort": "ligand exchange", "process": "A model of a step in thermal atomic layer etching. Materials and reagents are varied systematically, so this pair needn't be a known or workable etch.", "surface": "β-ZrF₄(100). The reacting atom is one of the top Zr atoms, chosen for its low coordination. It starts with 6 F as neighbours, of which 1 F is terminal.", "notation": "Each energy is that of its equation's right side less the left, so it's negative where energy is released. What isn't in square brackets is a gas.", "series": [{"series": "On fluorides and fluorinated surfaces, a metal atom takes 3 CF₃COO in exchange for the surface's halide", "what_changes": "the surface", "here": "β-ZrF₄(100)"}, {"series": "On β-ZrF₄(100), one Zr atom takes 3 of an anionic ligand in exchange for the surface's halide", "what_changes": "the ligand", "here": "CF₃COO"}, {"series": "On β-ZrF₄(100), one Zr atom takes one CF₃COO after another", "what_changes": "their number", "here": 3}], "method": {"slab": "The slab was cut from the crystal, at r²SCAN+rVV10's lattice, as a stoichiometric and nonpolar one whose ending the learned potential PET-MAD chose. Both its sides were relaxed in r²SCAN+rVV10 before its lowest atoms were held. For this record DFT relaxed all but the 54 held atoms of the slab's 160 (Zr₃₂F₁₂₈), in a periodic cell of 12.59 by 12.59 Å at 75° (1.54 nm²) that is 32.5 Å high.", "dft": "Plane-wave PAW DFT in our DFT code, with a cutoff of 570 eV (around which the plane waves fade out), the Γ point alone, Gaussian smearing of 0.02 eV and a dipole correction. Each gas is one molecule in a box, at the same cutoff. Structures were converged on r²SCAN+rVV10's own forces, to 0.03 eV/Å unless a doubt says otherwise, by our optimiser, in which a learned potential only chooses the next point. Each energy is then a single point with a search for lower electronic states, magnetic ones included. The values in HSE06-D3(BJ), rev-vdW-DF2, RPBE and ωB97M-V are such single points on r²SCAN+rVV10's structures, and not those methods' own minima or saddles. RPBE has no dispersion term, so can put a state that dispersion binds, as it does a large adsorbed molecule, far too high.", "search": "Each changed surface was searched with the potential PET-MAD-S 1.6, learned from r²SCAN without spin, with D3(BJ) added, in 432 to 480 relaxations from random starts, short hot dynamics, ligands placed anew and hops of anions. Only forms in which every ligand is whole and bonded to the reacting atom, and no other metal atom has moved by over 1.6 Å, were counted. Those counts include a deeper search, from new starts and with more moves of anions, for the surface with 2 CF₃COO on its Zr atom and 2 F fewer, the surface with 3 CF₃COO on its Zr atom and 3 F fewer and the surface without its Zr atom and 4 F. For the surface with 2 CF₃COO on its Zr atom and 2 F fewer, DFT also relaxed a form that was found from another start, or on the matching slab of Hf. For the surface with 3 CF₃COO on its Zr atom and 3 F fewer, DFT also relaxed a form that was found from another start, or on the matching slab of Hf. The vacancy was also searched without the limit on moves, which gained 0.1 eV at most. More starts were then made from these states' forms and their relatives' (with other ligands, or more or fewer, on this slab or a like one), and most were first relaxed and ranked with a second learned potential. Such a start led DFT to the given form of [the surface with 2 CF₃COO on its Zr atom and 2 F fewer]. This record's counts and times leave out that ranking, and the starts that weren't kept. Molecules' shapes and spins were searched with the learned potential OrbMol-v2. DFT relaxed the lowest one or few of each, and its own lowest is given. A lower form may exist.", "crystal": "The bulk crystal is ZrF₄ in the space group C2/c, relaxed in r²SCAN+rVV10, with a 3×3×4 mesh of k-points."}, "known_errors": ["This sort missed our check against the temperatures at which chlorosilanes and TiCl₄ begin to etch fluoride powders, which tests only an order. Over 17 cases, the energy of an atom's whole removal from one flat face in r²SCAN+rVV10 put 28 of 38 like pairs (74%) in the measured order, where the mark was 75% and chance gives 50%. Those cases rest on seven slabs, and no other ligand or sort of surface was tested.", "A search with twice the effort and another seed led DFT to a form of one of the changed surfaces over 0.1 eV lower in 11 of 46 repeated cases (by up to 1.33 eV). Those repeats were made without any deeper search. On halides, slabs with 1.5 to 2.1 times the atoms changed 12 cases' energies by 0.076 eV on average (2.1% of their mean size), and by at most 0.22. VASP, on the same structures and where it found the same total moments, changed 26 cases' energies by 0.035 eV on average (1.3% of their mean size), and by at most 0.18. A finer k-mesh changed 24 cases' energies by 0.007 eV on average (0.2% of their mean size), and by at most 0.08.", "With two or more ligands on the atom, one search alone can miss a far lower form. ", "Molecules and crystals passed our check of the changes between like cases, against measured or tabulated enthalpies, which include the vibrations that these energies lack. r²SCAN+rVV10's mean errors, with their shares of the enthalpies' mean size, were 0.17 eV (5%) for 19 sublimations of halides, 0.10 eV (9%) for 13 gaseous dimers and adducts, 0.31 eV (33%) for 9 gas reactions that each exchange two to four F for Cl (half of it from InF₃ alone) and 0.33 eV (35%) for 4 reactions that form gaseous acetylacetonates. In the first two groups its values mostly lie above the enthalpies. On r²SCAN+rVV10's structures the four shares were 4, 8, 50 and 52% in HSE06-D3(BJ); 11, 10, 39 and 46% in rev-vdW-DF2; 43, 42, 41 and 53% in RPBE; 4, 5, 35 and 24% in ωB97M-V.", "Energies are electronic ones, extrapolated to no smearing, with no zero-point, thermal or entropy terms and no spin–orbit coupling. They hold for this slab and coverage, and the slab's size wasn't varied for this case.", "These are differences between minima. No barrier was calculated, nor any decomposition of the ligands, and each gas is the one written molecule, though some would condense or form larger ones."], "values": [{"quantity": "energy to take up the last ligand from its acid", "definition": "[the surface with 2 CF₃COO on its Zr atom and 2 F fewer] + CF₃COOH → [the surface with 3 CF₃COO on its Zr atom and 3 F fewer] + HF", "eV": {"r²SCAN+rVV10": -0.34, "HSE06-D3(BJ)": -0.24, "rev-vdW-DF2": -0.21, "RPBE": 0.46, "ωB97M-V": -0.39}, "agreement": "The 4 methods with dispersion agree on the sign, and span 0.18 eV, or 53% of r²SCAN+rVV10's value. RPBE, without dispersion, has the opposite sign to r²SCAN+rVV10."}, {"quantity": "energy for the atom to leave with its ligands", "definition": "[the surface with 3 CF₃COO on its Zr atom and 3 F fewer] → [the surface without its Zr atom and 4 F] + ZrF(CF₃COO)₃", "eV": {"r²SCAN+rVV10": 4.99, "HSE06-D3(BJ)": 4.51, "rev-vdW-DF2": 3.76, "RPBE": 0.31, "ωB97M-V": 5.11}, "agreement": "The 4 methods with dispersion agree on the sign, and span 1.35 eV, or 27% of r²SCAN+rVV10's value. RPBE, without dispersion, has the same sign as r²SCAN+rVV10."}, {"quantity": "energy for the atom to leave as its plain halide", "definition": "[the starting surface] → [the surface without its Zr atom and 4 F] + ZrF₄", "eV": {"r²SCAN+rVV10": 3.45, "HSE06-D3(BJ)": 3.1, "rev-vdW-DF2": 2.56, "RPBE": 0.65, "ωB97M-V": 3.49}, "agreement": "The 4 methods with dispersion agree on the sign, and span 0.93 eV, or 27% of r²SCAN+rVV10's value. RPBE, without dispersion, has the same sign as r²SCAN+rVV10."}, {"quantity": "energy of the whole removal from this site", "definition": "[the starting surface] + 3 CF₃COOH → [the surface without its Zr atom and 4 F] + ZrF(CF₃COO)₃ + 3 HF", "eV": {"r²SCAN+rVV10": 3.99, "HSE06-D3(BJ)": 3.74, "rev-vdW-DF2": 3.31, "RPBE": 1.98, "ωB97M-V": 4.01}, "agreement": "The 4 methods with dispersion agree on the sign, and span 0.70 eV, or 18% of r²SCAN+rVV10's value. RPBE, without dispersion, has the same sign as r²SCAN+rVV10."}, {"quantity": "energy of the whole removal from the bulk crystal", "definition": "[one Zr atom's share of the bulk crystal] + 3 CF₃COOH → ZrF(CF₃COO)₃ + 3 HF", "eV": {"r²SCAN+rVV10": 3.13, "HSE06-D3(BJ)": 2.93, "rev-vdW-DF2": 2.63, "RPBE": 1.7, "ωB97M-V": 3.14}, "agreement": "The 4 methods with dispersion agree on the sign, and span 0.51 eV, or 16% of r²SCAN+rVV10's value. RPBE, without dispersion, has the same sign as r²SCAN+rVV10."}], "states": {"about": "All of these are r²SCAN+rVV10's, unless a key names another method. An atom's number is its place in the cell, and a bonded neighbour is any atom within about 1.3 times the sum of the covalent radii. A slab's gap and edges are those of the whole thin slab at its k-points, surface states and underside included, so they aren't the material's own. Where a molecule has no bound empty level, its LUMO is a state of its box. The dipole is the whole cell's, and is positive where its positive end is on top. Numbers differ from state to state. Positions are those of the reacting atom, its ligands and their bonded neighbours, or of the atoms around a vacancy, with the vacuum along +z.", "each": [{"state": "the starting surface", "formula": "Zr₃₂F₁₂₈", "bonded_neighbours_Å": {"Zr25": "F143 1.87, F133 2.02, F110 2.03, F119 2.04, F124 2.05, F116 2.12"}, "bonds_that_tie_it_to_the_surface_Å": {"Zr25": [2.02, 2.03, 2.04, 2.05, 2.12]}, "bader_charges_e": {"Zr25": 2.88}, "gap_eV": {"r²SCAN+rVV10": 5.56, "HSE06-D3(BJ)": 7.06}, "band_edges_from_the_vacuum_eV": {"r²SCAN+rVV10": {"highest_filled": -10.82, "lowest_empty": -5.26}, "HSE06-D3(BJ)": {"highest_filled": -11.98, "lowest_empty": -4.92}}, "dipole_e_Å": 0.01, "positions_Å": "Zr25 15.18 11.83 17.91; F110 17.09 11.22 18.23; F116 15.98 12.85 16.23; F119 13.26 11.81 17.20; F124 15.23 10.32 16.52; F133 14.82 13.74 18.44; F143 14.66 11.03 19.52"}, {"state": "the surface with 2 CF₃COO on its Zr atom and 2 F fewer", "formula": "Zr₃₂C₄O₄F₁₃₂", "other_starts_relaxed_by_dft_lie_higher_by_eV": [0.08, 0.23, 0.23, 0.23, 0.44], "bonded_neighbours_Å": {"Zr25": "F116 2.03, F119 2.04, F133 2.07, F124 2.08, F110 2.09, O172 2.09, O165 2.13"}, "bonds_that_tie_it_to_the_surface_Å": {"Zr25": [2.03, 2.04, 2.07, 2.08, 2.09]}, "ligands'_bonds_to_metal_atoms_Å": ["CF₃COO: O159–Zr24 2.20, O165–Zr25 2.13", "CF₃COO: O166–Zr21 2.24, O172–Zr25 2.09"], "rise_from_its_starting_place_Å": -0.09, "bader_charges_e": {"Zr25": 2.89, "O159": -1.25, "O165": -1.25, "O166": -1.25, "O172": -1.24, "sum over the ligands": -1.38}, "gap_eV": {"r²SCAN+rVV10": 4.61, "HSE06-D3(BJ)": 5.96}, "dipole_e_Å": 0.23}, {"state": "the surface with 3 CF₃COO on its Zr atom and 3 F fewer", "formula": "Zr₃₂C₆O₆F₁₃₄", "other_starts_relaxed_by_dft_lie_higher_by_eV": [0.27, 0.29, 0.3, 0.61, 0.79], "bonded_neighbours_Å": {"Zr25": "F119 2.07, F143 2.10, F116 2.11, F124 2.11, F110 2.12, O171 2.15, O158 2.15, O178 2.22"}, "bonds_that_tie_it_to_the_surface_Å": {"Zr25": [2.07, 2.1, 2.11, 2.11, 2.12]}, "ligands'_bonds_to_metal_atoms_Å": ["CF₃COO: O158–Zr25 2.15, O164–Zr24 2.16", "CF₃COO: O165–Zr21 2.20, O171–Zr25 2.15", "CF₃COO: O172–Zr23 2.09, O178–Zr25 2.22"], "rise_from_its_starting_place_Å": -0.01, "bader_charges_e": {"Zr25": 2.9, "O158": -1.25, "O164": -1.25, "O165": -1.24, "O171": -1.25, "O172": -1.25, "O178": -1.23, "sum over the ligands": -2.05}, "gap_eV": {"r²SCAN+rVV10": 4.43, "HSE06-D3(BJ)": 5.77}, "band_edges_from_the_vacuum_eV": {"r²SCAN+rVV10": {"highest_filled": -9.4, "lowest_empty": -4.97}, "HSE06-D3(BJ)": {"highest_filled": -10.39, "lowest_empty": -4.61}}, "dipole_e_Å": 0.28, "positions_Å": "Zr21 18.57 9.68 17.95; Zr23 11.23 11.23 16.99; Zr24 13.89 15.69 17.87; Zr25 15.12 11.87 17.90; F110 17.13 11.21 18.09; F116 16.10 12.98 16.40; F119 13.29 11.38 17.07; F124 15.38 10.53 16.29; F143 14.03 13.64 17.60; O158 16.12 13.22 19.24; C159 16.24 14.43 19.55; C160 17.20 14.75 20.73; F161 18.33 15.26 20.22; F162 17.49 13.66 21.43; F163 16.65 15.65 21.53; O164 15.72 15.42 18.99; O165 16.94 8.94 19.25; C166 15.77 9.22 19.54; C167 15.20 8.53 20.82; F168 14.04 9.08 21.17; F169 16.07 8.68 21.82; F170 15.03 7.23 20.59; O171 14.98 9.99 18.93; O172 11.59 11.71 18.99; C173 12.51 12.02 19.81; C174 11.99 12.34 21.24; F175 12.95 12.85 21.99; F176 10.98 13.19 21.18; F177 11.56 11.20 21.80; O178 13.72 12.09 19.61"}, {"state": "CF₃COOH", "formula": "C₂HO₂F₃", "bonded_neighbours_Å": {"H1": "O2 0.97"}, "bader_charges_e": {"H1": 0.61, "O8": -1.18}}, {"state": "HF", "formula": "HF", "bonded_neighbours_Å": {"H1": "F2 0.92"}, "bader_charges_e": {"H1": 0.72, "F2": -0.72}}, {"state": "the surface without its Zr atom and 4 F", "formula": "Zr₃₁F₁₂₄", "other_starts_relaxed_by_dft_lie_higher_by_eV": [0.0, 0.06, 0.11, 0.2], "bonded_neighbours_Å": {"F121": "Zr27 1.91", "F129": "Zr24 1.89", "F109": "Zr21 1.89", "Zr24": "F139 1.89, F129 1.89, F114 2.02, F115 2.12, F140 2.15, F120 2.17", "Zr21": "F109 1.89, F137 1.89, F138 2.05, F110 2.08, F112 2.13, F124 2.15", "Zr23": "F144 1.86, F111 2.04, F113 2.07, F116 2.07, F132 2.08, F123 2.09", "Zr26": "F89 2.03, F69 2.04, F120 2.05, F91 2.05, F67 2.09, F131 2.10, F128 2.11", "F116": "Zr23 2.07, Zr7 2.21"}, "gap_eV": {"r²SCAN+rVV10": 5.34, "HSE06-D3(BJ)": 6.87}, "dipole_e_Å": -0.05, "positions_Å": "Zr21 18.72 9.60 18.00; Zr23 11.12 11.19 16.97; Zr24 13.94 15.61 17.89; Zr26 16.74 14.57 15.05; F109 17.22 10.01 19.06; F116 12.07 10.85 15.17; F121 15.20 10.43 16.27; F129 13.27 13.93 18.42"}, {"state": "ZrF(CF₃COO)₃", "formula": "ZrC₆O₆F₁₀", "other_starts_relaxed_by_dft_lie_higher_by_eV": [0.07], "bonded_neighbours_Å": {"Zr1": "F2 1.88, O23 2.18, O9 2.19, O16 2.20, O3 2.25, O17 2.25, O10 2.25, C18 2.55, C4 2.55, C11 2.55"}, "bader_charges_e": {"Zr1": 2.72, "F2": -0.66, "O3": -1.21, "O9": -1.21, "O10": -1.23, "O16": -1.2, "O17": -1.21, "O23": -1.21}, "homo_lumo_gap_eV": {"r²SCAN+rVV10": 5.27, "HSE06-D3(BJ)": 6.66}, "positions_Å": "Zr1 10.30 9.21 10.83; F2 11.31 7.94 11.79; O3 9.73 10.40 12.64; C4 8.59 9.86 12.61; C5 7.55 10.17 13.69; F6 7.53 9.15 14.57; F7 7.84 11.29 14.34; F8 6.34 10.29 13.15; O9 8.30 9.03 11.70; O10 9.84 11.16 9.81; C11 11.00 11.56 10.12; C12 11.42 12.98 9.71; F13 10.62 13.87 10.31; F14 11.30 13.12 8.39; F15 12.68 13.23 10.06; O16 11.79 10.82 10.77; O17 11.30 8.80 8.86; C18 10.29 8.13 8.52; C19 10.22 7.45 7.14; F20 9.17 7.91 6.46; F21 11.32 7.67 6.44; F22 10.08 6.13 7.31; O23 9.30 8.02 9.30"}, {"state": "ZrF₄", "formula": "ZrF₄", "bonded_neighbours_Å": {"Zr1": "F5 1.90, F3 1.90, F2 1.90, F4 1.90"}, "bader_charges_e": {"Zr1": 2.75, "F5": -0.69}}]}, "run_times": ["r²SCAN+rVV10 relaxation in our DFT code, with the learned potential PET-MAD choosing the steps, 23 runs (155 to 178 atoms): 52 to 573 s each on 16 vCPUs (AMD EPYC, AMD EPYC 9755, Intel Xeon).", "r²SCAN+rVV10 single point in our DFT code, with a search for lower electronic states, 23 runs (155 to 178 atoms): 105 to 544 s each on 16 vCPUs (AMD EPYC, AMD EPYC 9755, Intel Xeon, Intel Xeon 6975P-C).", "search for low forms with the learned potential PET-MAD and D3(BJ), 7 runs (155 to 178 atoms): 1,862 to 4,678 s each on 16 vCPUs (AMD EPYC, Intel Xeon).", "search for low forms with the learned potential PET-MAD and D3(BJ), 3 runs (155 to 160 atoms): 2,904 to 3,748 s each on 32 vCPUs (AMD EPYC).", "rev-vdW-DF2 single point in our DFT code, with a search for lower electronic states, 5 runs (155 to 178 atoms): 51 to 217 s each on 16 vCPUs (AMD EPYC, AMD EPYC 9755, Intel Xeon 6975P-C).", "RPBE single point in our DFT code, with a search for lower electronic states, 5 runs (155 to 178 atoms): 42 to 154 s each on 16 vCPUs (AMD EPYC, AMD EPYC 9755, Intel Xeon 6975P-C).", "HSE06-D3(BJ) single point in our DFT code, with a search for lower electronic states, 2 runs (155 to 160 atoms): 21 to 23 s each on one H200.", "ωB97M-V single point in our DFT code, with a search for lower electronic states (160 atoms): 59 s on one H200.", "HSE06-D3(BJ) single point in our DFT code, with a search for lower electronic states, 3 runs (155 to 178 atoms): 22 to 29 s each on one H100.", "ωB97M-V single point in our DFT code, with a search for lower electronic states, 4 runs (155 to 178 atoms): 62 to 81 s each on one H100.", "search for a molecule's low forms with the learned potential OrbMol-v2, 4 runs (2 to 23 atoms): 13 to 46 s each on 8 vCPUs (AMD EPYC, Intel Xeon).", "r²SCAN+rVV10 relaxation of a molecule in our DFT code, with the learned potential OrbMol-v2 choosing the steps, 5 runs (2 to 23 atoms): 12 to 121 s each on 16 vCPUs (AMD EPYC, Intel Xeon).", "r²SCAN+rVV10 single point of a molecule in our DFT code, with a search for lower electronic states, 3 runs (2 to 8 atoms): 32 to 44 s each on 8 vCPUs (AMD EPYC).", "rev-vdW-DF2 single point of a molecule in our DFT code, with a search for lower electronic states, 3 runs (2 to 8 atoms): 18 to 27 s each on 8 vCPUs (AMD EPYC).", "RPBE single point of a molecule in our DFT code, with a search for lower electronic states, 3 runs (2 to 8 atoms): 9 to 14 s each on 8 vCPUs (AMD EPYC).", "HSE06-D3(BJ) single point of a molecule in our DFT code, with a search for lower electronic states, 2 runs (5 to 8 atoms): 12 to 15 s each on one H200.", "ωB97M-V single point of a molecule in our DFT code, with a search for lower electronic states, 2 runs (5 to 8 atoms): 14 to 19 s each on one H200.", "HSE06-D3(BJ) single point of a molecule in our DFT code, with a search for lower electronic states (2 atoms): 19 s on 8 vCPUs (AMD EPYC).", "ωB97M-V single point of a molecule in our DFT code, with a search for lower electronic states (2 atoms): 66 s on 8 vCPUs (AMD EPYC).", "r²SCAN+rVV10 single point of a molecule in our DFT code, with a search for lower electronic states, 2 runs (23 atoms): 61 to 224 s each on 16 vCPUs (AMD EPYC, Intel Xeon).", "rev-vdW-DF2 single point of a molecule in our DFT code, with a search for lower electronic states (23 atoms): 60 s on 16 vCPUs (Intel Xeon).", "RPBE single point of a molecule in our DFT code, with a search for lower electronic states (23 atoms): 24 s on 16 vCPUs (AMD EPYC).", "HSE06-D3(BJ) single point of a molecule in our DFT code, with a search for lower electronic states (23 atoms): 226 s on 16 vCPUs (Intel Xeon).", "ωB97M-V single point of a molecule in our DFT code, with a search for lower electronic states (23 atoms): 307 s on 16 vCPUs (AMD EPYC).", "r²SCAN+rVV10 single point of the bulk crystal in our DFT code, with a search for lower electronic states (30 atoms): 18 s on 16 vCPUs (AMD EPYC).", "rev-vdW-DF2 single point of the bulk crystal in our DFT code, with a search for lower electronic states (30 atoms): 11 s on 16 vCPUs (AMD EPYC).", "RPBE single point of the bulk crystal in our DFT code, with a search for lower electronic states (30 atoms): 10 s on 16 vCPUs (AMD EPYC).", "HSE06-D3(BJ) single point of the bulk crystal in our DFT code, with a search for lower electronic states (30 atoms): 23 s on one H200.", "ωB97M-V single point of the bulk crystal in our DFT code, with a search for lower electronic states (30 atoms): 36 s on one H200."]}